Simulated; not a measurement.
{"formula": "NaC3O3", "space_group": "Fddd", "property": "band gap under pressure", "method": {"name": "r²SCAN, from cells of slightly less and more volume with the shape and atoms relaxed, at 0 K", "program": "dft", "known_error": "In our tests of r²SCAN on nine mostly stiff crystals without moments, the gap's dE/d ln V was on average 1.0 eV from the measured one and its dE/dP 7 meV per GPa, though a soft crystal's error per GPa can be many times that."}, "values": {"gap_slope_with_pressure_meV_per_GPa": -92.3, "gap_slope_with_log_volume_eV": 2.55, "least_direct_gap_slope_with_log_volume_eV": 1.65, "hydrostatic_bulk_modulus_GPa": 27.6}, "structure": {"origin_choice": 2, "cell": {"a": 7.901, "b": 11.34, "c": 14.253}, "sites": [["Na", "16f", 0.125, 0.2713, 0.125], ["C", "16g", 0.125, 0.125, 0.5216], ["C", "32h", 0.0354, 0.368, 0.9264], ["O", "16g", 0.125, 0.125, 0.4343], ["O", "32h", 0.0781, 0.3568, 0.2814]], "relaxed_in": "r²SCAN", "starting_structure": "a measured one from the Crystallography Open Database"}, "ground_state": {"method": "r²SCAN", "program": "dft", "energy_above_hull_meV_per_atom": 268, "band_gap_eV": 1.02, "magnetic_order": "none"}, "notes_on_the_results": {"notes": ["With 2% less and more volume (steps of 0.02 in ln V), and the shape and atoms relaxed, the pressure changes by +0.59 and −0.51 GPa, which is a bulk modulus of 27.6 GPa. Each 1% of volume changes a by 0.22%, b by 0.53% and c by 0.25%.", "The r²SCAN gap changes by −51 meV when squeezed and by +51 meV when stretched, so dE/d ln V is 2.55 eV and dE/dP is −92.3 meV per GPa.", "The least direct gap changes by −33 meV when squeezed and by +33 meV when stretched, so its dE/d ln V is 1.65 eV and its dE/dP is −59.8 meV per GPa.", "The remaining notes are on the crystal's structure and ground state.", "At its size, the gap in r²SCAN is typically 20 to 40% too narrow, by our tests, and can be under half the real one."]}, "run_times": {"this_property": ["r²SCAN relaxation in a fixed cell, 6 runs (28 atoms, 128 k-points): from 11 s (6 steps) to 21 s (5 steps) on 16 vCPUs, summing to 88 s.", "r²SCAN single point with band energies, 3 runs (28 atoms, 32 k-points, bands at 45 k-points): 5 to 8 s each on 16 vCPUs, summing to 18 s.", "Together these used 28 vCPU-minutes."]}}